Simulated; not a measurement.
{"formula": "TaMo6", "space_group": "I4/mmm", "property": "orbital make-up of the electronic states", "method": {"name": "r²SCAN, with Löwdin's projections of the states", "program": "our DFT code", "known_error": "In our tests on 61 crystals, our DFT code and VASP agreed within 0.05 eV on a centre and 1 point on a share nine times in ten, but another choice of orbitals often changes a share by 10 to 60% of itself, and typically moves a centre by 0.1 eV, or by 0.3 for an early metal's d and 0.7 for a metal's p."}, "notes": ["Our DFT code projects the states on free atoms' orbitals, made orthogonal by Löwdin's method, and our own script averages over energy, so counts and shares are approximate.", "A shell's centre is the mean energy of the middle 80% of its filled states, over all its element's atoms, and its marks are the means around their 10% and 90% points. Its count includes its share of the bonds, so a formally empty shell has one too.", "Energies are from the Fermi level, and states are counted down to −17 eV. A shell may have gaps between its marks, so its centre is a mean and needn't be a level. Weight in a distant band can pull a mark far out, and the centre too.", "Densities of states are of both spins, and are converged to about 5%, except beside narrow peaks and in dips. Those at the Fermi level are averaged over about 0.1 eV, so beside a steep edge they take in its tail.", "The rest of the states lies in shells that aren't named, such as most elements' outer s, or in no orbital, as between the atoms. Most metals' empty p shells aren't projected on, so their neighbours' counts and shares take in part of that weight.", "These states are calculated without spin–orbit coupling, which would split Ta 5d."], "structure": {"cell": {"a": 3.165, "c": 22.262}, "sites": [["Ta", "2a", 0, 0, 0], ["Mo", "4e", 0, 0, 0.1432], ["Mo", "4e", 0, 0, 0.2846], ["Mo", "4e", 0, 0, 0.4257]], "relaxed_in": "r²SCAN", "starting_structure": "a calculated one from the Alexandria database"}, "values": {"filled_shells": {"Ta 5d": {"electrons_per_atom": 3.9, "centre_eV": -2.56, "lower_mark_eV": -4.5, "upper_mark_eV": -0.9}, "Mo 4d": {"electrons_per_atom": 5.2, "centre_eV": -2.81, "lower_mark_eV": -4.6, "upper_mark_eV": -1.1}}, "states_at_the_fermi_level_per_eV_per_atom": 0.39, "mean_states_per_eV_per_atom_in_ranges_from_the_fermi_level": {"−1.5 to 0 eV": 0.74, "−0.3 to 0 eV": 0.37, "0 to 0.3 eV": 0.5, "0 to 1.5 eV": 0.81}, "shares_at_the_fermi_level_percent": {"Mo 4d": 72, "Ta 5d": 10, "the rest": 18}, "states_at_the_fermi_level_per_eV_per_atom_of_its_element": {"Ta 5d": 0.28, "Mo 4d": 0.33}}, "ground_state": {"method": "r²SCAN", "program": "our DFT code", "energy_above_hull_meV_per_atom": 0, "magnetic_order": "none"}, "notes_on_the_results": {"notes": ["Within 1.5 eV of the Fermi level the density of states, per eV and atom and averaged over about 0.1 eV, is highest (1.72) at the lower end of that range. Within 1.5 eV of the Fermi level it is lowest (0.36) at −0.15 eV."]}, "run_times": {"this_property": ["Our DFT code, r²SCAN single point with density of states (7 atoms, 11×11×11 k-mesh, 21×21×21 k-mesh for the density of states): 30 s on 16 vCPUs (AMD EPYC)."]}}